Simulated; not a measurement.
{"what": "the Hf 4f and O 1s XPS lines at a defect", "defect": "a vacancy of O", "place": "5.8 Å into the amorphous HfO₂ from interface 1, amorphous InGa₃Zn₂O₈ under amorphous HfO₂", "stack": "amorphous HfO₂ on amorphous InGa₃Zn₂O₈", "series": ["XPS lines: the O vacancy in a stack of amorphous HfO₂ on amorphous InGa₃Zn₂O₈, by its depth at interface 1, amorphous InGa₃Zn₂O₈ under amorphous HfO₂"], "model": "The clean cell has 260 atoms and is 11.0 × 11.0 Å in the plane. It repeats 14 Å of amorphous InGa₃Zn₂O₈ and 12 Å of amorphous HfO₂, with no vacuum. The periodic stack has 14 Å of amorphous InGa₃Zn₂O₈ and 12 Å of amorphous HfO₂, with two abrupt interfaces and no hydrogen. Both glasses were melted and quenched together, with walls to keep their cations from mixing, on the learned potential NEP89, and then annealed on the learned potential PET-MAD, while a restraint kept the layers from polarising along the normal. This one was chosen from 8 that r²SCAN relaxed, by their energies, gaps, built-in fields and odd coordinations. It was quenched as InGaZnO₄, and Ga then replaced half of the In, evenly in depth and on the sites with fewer neighbours. r²SCAN aged it by keeping whichever of 601 local disturbances lowered it, and relaxed its atoms and its period at a fixed area. The glass rearranged on that replacement, with atoms moving by up to 2.3 Å, so a site may have other neighbours than in the InGaZnO₄ stack. It is one model of many possible local structures.", "method": "XPS binding energies by ΔSCF in VASP 6.6.1, with plane waves to 420 eV and PAW potentials, in the screened hybrid HSE06, the meta-GGA r²SCAN and the GGA PBEsol, each self-consistent. A binding energy is the total energy with one core electron taken from one atom, less the ground state's, with the atoms held. The valence electrons relax about the hole. The hole is spherical and has no spin, and the other core electrons are frozen, so there are no multiplets, spin–orbit splittings, satellites or widths. The structures were relaxed beforehand in our DFT code's HSE06. The runs have the one k-point (¼, ¼, ¼). The electron leaves the cell, and the hole's periodic images are removed by this study's own solution of Komsa and Pasquarello's model, with the layers' calculated optical permittivities. That leaves a lone hole at its nearest interface, with the thick layer on each side going on for ever, and with any layer of under 8.5 Å between them as it is. No layer has free carriers. The defect has the lowest form that a search found near its site, from starts that were built by rule or proposed by learned potentials. It's named as it was built, and its bonds show what it became. Only a few of the added and near atoms have a hole. Most near ones were picked for a bond to an added atom or for the largest change of their potential in our DFT code, so they aren't typical. Each charge has the spin that a search for lower electronic states found in our DFT code, and keeps it with the hole. Of the charges that stayed at the defect, those given are up to three that HSE06 has lowest as the Fermi level crosses the upper half of the gap of amorphous InGa₃Zn₂O₈, with the one at its top, and the neutral one of a bare O vacancy. None under −4 was tried, and those over +4 only for some impurities and added protons. The defect's own images are removed by that model too, with static permittivities, and its cell is lined up with the clean stack at the far atoms. The PAW files are Ga_d, Hf_sv_GW, In_d, O and Zn. VASP's warning from BRMIX comes once, as a charged cell's run starts from neutral atoms' densities, and is harmless there. Where mixing didn't settle, a run went on by direct minimisation, and any error from FEXCP is that first try's.", "known_errors": "Against measurements, this study's HSE06 values (r²SCAN's at metals) were off on average by 0.32 eV (28.4%) in 55 shifts of atoms at interfaces or defects (with the right sign in 50 of the 51 of 0.3 eV or more), 0.33 eV (12.1%) in 16 shifts between layers (with the right sign in 16 of the 16 of 0.3 eV or more) and 0.42 eV (42% of a typical shift of 1 eV) in 38 lines counted from another element's or from a metal's Fermi level. Our marks are 25% with nine right signs in ten for each of the first two groups, and 0.5 eV for the third. By those, the first misses. Without GeO₂'s values, whose miss led us to change Ge's PAW file, the first group was 0.29 eV (26.6%) off, and the first misses. 49 more measured values have no calculated one. A measured peak's assignment to a bonding is itself often inferred, and some were measured on another shell, as Ga's and Ge's 3d. Of the shifts in the first two groups, O's 12 were 0.50 eV (32.1%) off. As a test of the frozen core, HSE06's shifts between gas molecules were set against all-electron ΔSCF in PySCF: Hf 4f was, on average over 3 shifts, 0.29 eV (21%) too large; O 1s was, on average over 15 shifts, 0.02 eV (1%) off. In r²SCAN, a cell of twice the area moved six shifts in three clean stacks by up to 0.04 eV (4% of a shift of 1 eV), and a 4 × 4 mesh of k-points by up to 0.01. A shift between two layers includes this model's interface dipole. Its error can only be judged from the band offsets, which have the functional's own error too. Over this study's defects the size checks average 0.02, 0.03 and 0.07 eV at charges 0, ±1 and ±2 (about 9, 3 and 6% of the initial-state changes), though far-reaching forms have none. At ±3 and ±4, where few have one, the correction for the defect's images averages 0.4 eV (25%). No higher charge has one, so those are the least sure. ", "conventions": "A shift is positive where the binding energy is higher, and counts from a layer's mean line in the clean stack: Hf 4f and O 1s from that of the amorphous HfO₂ and O 1s from that of the amorphous InGa₃Zn₂O₈. A mean line is that of the layer's regular inner atoms, with their mean initial state and the mean screening of up to three of them. A shift's initial-state part is that of the core's Kohn–Sham level in the ground state, and its final-state part is the rest, which comes from how the hole is screened. Where both layers have an element, each atom's shift counts from the layer in which it lies. No shift between the two layers is given, since this model's interface dipole is probably far from a real stack's. Each binding energy is calculated as a difference from the same line in a gas, and put on an absolute scale by the measured O 1s at 539.9 eV in H₂O (as given in Huang, J. Chem. Theory Comput., 20, 7990, 2024). A shift uses no measured value. The valence edge of amorphous InGa₃Zn₂O₈ is its bulk's, at the layer's middle in the clean stack, in each functional's own bands, and a crystal's includes spin–orbit coupling. Its distance from this cell's last filled level is our DFT code's, with r²SCAN's for PBEsol. A measurement from the Fermi level is higher by that level's height over the edge. An IAO charge is an atom's charge in our DFT code's intrinsic atomic orbitals, in HSE06, without the hole. Atoms keep their numbers in the clean stack. A depth counts from the plane that divides two layers, which an interface's own atoms can lie on either side of. Interface 1 is amorphous InGa₃Zn₂O₈ under amorphous HfO₂. Interface 2 is amorphous InGa₃Zn₂O₈ over amorphous HfO₂. Added atoms follow the last. A change is an atom's binding energy with the defect, less its own in the clean stack. Places in Å count from the defect's centre, with z across the layers. A size check is what a cell of twice the area, relaxed again, would add to a line's initial-state part, going by the potential at that atom in our DFT code's HSE06. The values don't include it.", "mean_lines_of_the_clean_stack": [{"line": "O 1s", "layer": "amorphous InGa₃Zn₂O₈", "inner_atoms": 45, "of_which_a_hole_counts_in_the_mean": 3, "shift_eV": "the zero", "O 1s binding energy from the valence edge of amorphous InGa₃Zn₂O₈, eV": {"HSE06": 528.02, "r²SCAN": 528.84, "PBEsol": 529.15}, "standard_deviation_of_their_initial_state_shifts_in_PBEsol_eV": 0.37, "slope_of_the_layer's_initial_state_shifts_along_z_in_PBEsol_eV_per_nm": 0.4, "part of the line that is screening by the other layers, in the continuum model, eV": -0.01}, {"line": "Hf 4f", "layer": "amorphous HfO₂", "inner_atoms": 20, "of_which_a_hole_counts_in_the_mean": 3, "shift_eV": "the zero", "Hf 4f binding energy on a scale that puts the mean O 1s line of the amorphous HfO₂ at 531 eV, less that of gaseous HfF₄ from the vacuum, eV": {"HSE06": -7.89, "r²SCAN": -7.83, "PBEsol": -7.97}, "standard_deviation_of_their_initial_state_shifts_in_PBEsol_eV": 0.17, "slope_of_the_layer's_initial_state_shifts_along_z_in_PBEsol_eV_per_nm": 0.06, "part of the line that is screening by the other layers, in the continuum model, eV": 0.01}, {"line": "O 1s", "layer": "amorphous HfO₂", "inner_atoms": 43, "of_which_a_hole_counts_in_the_mean": 3, "shift_eV": "the zero", "standard_deviation_of_their_initial_state_shifts_in_PBEsol_eV": 0.21, "slope_of_the_layer's_initial_state_shifts_along_z_in_PBEsol_eV_per_nm": 0.06, "part of the line that is screening by the other layers, in the continuum model, eV": 0.01}], "the_same_atoms_in_the_clean_stack": [{"atom": "Hf167", "place": "5.2 Å into the amorphous HfO₂ from interface 1", "bonds_angstrom": {"O254": 2.051, "O92": 2.054, "O201": 2.095, "O139": 2.126, "O221": 2.174, "O243": 2.217, "O246": 2.328}, "iao_charge": 1.52, "Hf 4f shift, eV": {"HSE06": -0.38, "r²SCAN": -0.35, "PBEsol": -0.34}, "parts_of_PBEsol's_shift_eV": {"initial_state": -0.33, "final_state": -0.01}}, {"atom": "O73", "place": "2.5 Å into the amorphous HfO₂ from interface 1", "bonds_angstrom": {"Zn57": 1.937, "Hf146": 2.053, "Hf168": 2.064}, "bond_angles_degrees": [105, 115, 130], "iao_charge": -0.92, "O 1s shift, eV": {"HSE06": 0.05, "r²SCAN": 0.07, "PBEsol": 0.08}, "parts_of_PBEsol's_shift_eV": {"initial_state": 0.1, "final_state": -0.02}}, {"atom": "O139", "place": "4.0 Å into the amorphous HfO₂ from interface 1", "bonds_angstrom": {"Hf173": 2.023, "Hf180": 2.092, "Hf167": 2.126}, "bond_angles_degrees": [96, 107, 130], "iao_charge": -0.76, "O 1s shift, eV": {"HSE06": -0.34, "r²SCAN": -0.35, "PBEsol": -0.34}, "parts_of_PBEsol's_shift_eV": {"initial_state": -0.4, "final_state": 0.06}}, {"atom": "O254", "place": "5.5 Å into the amorphous HfO₂ from interface 2", "bonds_angstrom": {"Hf167": 2.051, "Hf176": 2.098, "Hf156": 2.119}, "bond_angles_degrees": [110, 112, 114], "iao_charge": -0.77, "O 1s shift, eV": {"HSE06": -0.11, "r²SCAN": -0.1, "PBEsol": -0.1}, "parts_of_PBEsol's_shift_eV": {"initial_state": -0.08, "final_state": -0.02}}], "with_the_defect": [{"charge": "+2", "net_spin_moment_mu_B": 0, "Fermi levels at which our DFT code's HSE06 has it lowest of the charges that stayed at the defect, in eV over the valence edge of amorphous InGa₃Zn₂O₈ where that layer comes nearest, in a gap of 2.86 eV": [0.0, 2.86], "place": "5.8 Å into the amorphous HfO₂ from interface 1", "new_bonds_angstrom": {"O73–Hf164": 2.15, "Hf178–O242": 2.41}, "atoms_with_a_hole": [{"atom": "Hf167", "which": "2.2 Å from the defect's centre", "place": "5.0 Å into the amorphous HfO₂ from interface 1", "bonds_angstrom": {"O254": 2.025, "O92": 2.036, "O139": 2.062, "O201": 2.09, "O243": 2.108, "O246": 2.295}, "iao_charge": 1.54, "Hf 4f shift, eV": {"HSE06": 0.21, "r²SCAN": 0.18, "PBEsol": 0.15}, "parts_of_PBEsol's_shift_eV": {"initial_state": 0.13, "final_state": 0.02}, "change_eV": {"HSE06": 0.59, "r²SCAN": 0.53, "PBEsol": 0.49}, "parts_of_PBEsol's_change_eV": {"initial_state": 0.46, "final_state": 0.03}, "size_check_eV": -0.04}, {"atom": "O73", "which": "4.7 Å from the defect's centre", "place": "2.6 Å into the amorphous HfO₂ from interface 1", "bonds_angstrom": {"Zn57": 2.064, "Hf146": 2.145, "Hf164": 2.153, "Hf168": 2.197}, "iao_charge": -0.88, "O 1s shift, eV": {"HSE06": 1.03, "r²SCAN": 0.98, "PBEsol": 0.94}, "parts_of_PBEsol's_shift_eV": {"initial_state": 0.98, "final_state": -0.04}, "change_eV": {"HSE06": 0.97, "r²SCAN": 0.91, "PBEsol": 0.86}, "parts_of_PBEsol's_change_eV": {"initial_state": 0.87, "final_state": -0.01}, "size_check_eV": 0.02}, {"atom": "O139", "which": "4.0 Å from the defect's centre", "place": "3.9 Å into the amorphous HfO₂ from interface 1", "bonds_angstrom": {"Hf173": 2.049, "Hf167": 2.062, "Hf180": 2.111}, "bond_angles_degrees": [97, 106, 131], "iao_charge": -0.76, "O 1s shift, eV": {"HSE06": 0.2, "r²SCAN": 0.15, "PBEsol": 0.11}, "parts_of_PBEsol's_shift_eV": {"initial_state": 0.07, "final_state": 0.04}, "change_eV": {"HSE06": 0.54, "r²SCAN": 0.5, "PBEsol": 0.46}, "parts_of_PBEsol's_change_eV": {"initial_state": 0.47, "final_state": -0.01}, "size_check_eV": -0.06}, {"atom": "O254", "which": "2.1 Å from the defect's centre", "place": "5.6 Å into the amorphous HfO₂ from interface 2", "bonds_angstrom": {"Hf167": 2.025, "Hf176": 2.078, "Hf156": 2.288}, "bond_angles_degrees": [104, 110, 144], "iao_charge": -0.79, "O 1s shift, eV": {"HSE06": 0.49, "r²SCAN": 0.47, "PBEsol": 0.41}, "parts_of_PBEsol's_shift_eV": {"initial_state": 0.46, "final_state": -0.05}, "change_eV": {"HSE06": 0.6, "r²SCAN": 0.57, "PBEsol": 0.51}, "parts_of_PBEsol's_change_eV": {"initial_state": 0.54, "final_state": -0.03}, "size_check_eV": -0.05}], "near_atoms_angstrom": {"O254": [-1.46, -1.09, 0.95], "Hf167": [-0.79, -1.96, -0.75], "O201": [-0.39, -0.56, -2.25], "O126": [0.5, 0.27, 2.36], "Hf176": [-1.52, 0.7, 2.0], "Hf164": [1.05, 1.17, -2.12], "O92": [0.87, -2.54, 0.29], "O202": [2.64, -0.17, 0.74], "Hf166": [1.49, -1.45, 1.89], "O131": [-2.24, 1.68, 0.31], "O88": [2.42, -0.34, -1.84], "O198": [-0.59, 2.44, -1.86], "O248": [2.18, 2.16, -0.76], "O208": [-0.82, 2.53, 2.62], "Hf153": [3.36, 1.78, 1.0], "O247": [0.14, -2.55, 3.07], "O139": [-0.15, -3.57, -1.87], "O73": [1.77, 2.9, -3.18]}, "PBEsol's initial-state changes of the near atoms' lines, with no hole, eV": {"O254 1s": 0.54, "Hf167 4f": 0.46, "O201 1s": 0.61, "O126 1s": 0.34, "Hf176 4f": 0.13, "Hf164 4f": 0.42, "O92 1s": 0.31, "O202 1s": 0.26, "Hf166 4f": 0.27, "O131 1s": 0.43, "O88 1s": 0.29, "O198 1s": 0.32, "O248 1s": 0.34, "O208 1s": 0.32, "Hf153 4f": 0.16, "O247 1s": 0.34, "O139 1s": 0.47}}], "agreement_of_the_functionals_on_the_changes": {"margin": 0.1, "all methods": {"on_each_atom's_sign": {"agree": 4, "disagree": 0}, "on_each_pair's_order": {"agree": 3, "disagree": 0, "too_close_to_tell": 3}}, "r²SCAN against HSE06": {"on_each_atom's_sign": {"agree": 4, "disagree": 0}, "on_each_pair's_order": {"agree": 3, "disagree": 0, "too_close_to_tell": 3}, "mean_difference": -0.0475, "mean_absolute_difference_as_percent_of_the_mean_size": 7.0, "mean_absolute_difference_in_changes_between_atoms_as_percent_of_their_mean_size": 8.5}, "PBEsol against HSE06": {"on_each_atom's_sign": {"agree": 4, "disagree": 0}, "on_each_pair's_order": {"agree": 3, "disagree": 0, "too_close_to_tell": 3}, "mean_difference": -0.095, "mean_absolute_difference_as_percent_of_the_mean_size": 14.1, "mean_absolute_difference_in_changes_between_atoms_as_percent_of_their_mean_size": 7.7}}, "median minutes for one hole on 32 CPUs, with each functional starting from the last one's orbitals": {"PBEsol": 10.4, "r²SCAN": 9.3, "HSE06": 100.7}, "run_times": ["single points of the ground state in VASP, in PBEsol, then r²SCAN, then HSE06, 2 runs (259 to 260 atoms): 9,254 to 9,879 s each on 32 vCPUs (AMD EPYC, Intel Xeon).", "single points with a core hole in VASP, in PBEsol, then r²SCAN, then HSE06, 16 runs (259 to 260 atoms): 6,331 to 9,858 s each on 32 vCPUs (AMD EPYC, Intel Xeon)."]}